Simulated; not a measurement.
{"formula": "SrNiSn2", "space_group": "Cmcm", "property": "optical response and colour of a metal", "method": {"name": "r²SCAN", "program": "dft", "known_error": "In our tests on 21 metals, its reflectance near 633 nm missed the measured one by 4 percentage points in the median, but by 19 to 28 in copper, TiN and AuAl₂, and in an earlier test by 38 in VN."}, "notes": ["The spectrum is that of independent particles, without local fields or spin–orbit coupling. The free electrons' damping isn't calculated, but taken as 0.1 eV. The transitions between bands are smeared by 0.1 eV, and their lifetimes, which would smooth peaks and dips, are left out.", "A reflectance is a flat surface's at normal incidence, and the colour is that of its mirror reflection in daylight. They and ε are means over polarisations. The film is free-standing and has that mean ε, and the sunlight is AM1.5G. The sphere is far smaller than the wavelength, and a value for a range is a mean over photon energy. The dip is the lowest clear local minimum from 390 to 750 nm, and its place is only rough.", "The lowest plasmon is taken as the first energy at which ε₁ rises through zero with an ε₂ under 2, or under 5 if that zero is sharp. The strongest peak of energy loss can lie far higher. Over 8 eV ε₁ often grazes zero, so the plasmon can be many eV wide, and another zero could have counted. Its energy hasn't been tested against measurement."], "structure": {"cell": {"a": 4.618, "b": 18.568, "c": 4.544}, "sites": [["Sr", "4c", 0, 0.1092, 0.25], ["Ni", "4c", 0, 0.3175, 0.25], ["Sn", "4c", 0, 0.4528, 0.25], ["Sn", "4c", 0, 0.7485, 0.25]], "relaxed_in": "r²SCAN", "starting_structure": "a calculated one from the Materials Project"}, "values": {"unscreened_plasma_energy_of_free_electrons_eV": 4.38, "least_unscreened_plasma_energy_over_polarisations_eV": 3.84, "polarisation_of_plasmon_and_onset": "along c", "lowest_plasmon_eV": 12.47, "interband_onset_eV": null, "reflectance_percent": {"450 nm": 42, "550 nm": 41, "633 nm": 44, "650 nm": 44}, "permittivity_at_633_nm": {"ε1": 0.76, "ε2": 12}, "dip_in_reflectance": {"wavelength_nm": 530, "reflectance_percent": 40}, "interband_ε2": {"0.5 eV": 42, "0.75 eV": 27, "1 eV": 19, "1.25 eV": 15, "1.5 eV": 14, "2 eV": 11, "3 eV": 11, "5 eV": 6.8}, "colour_CIELAB": {"L*": 71, "a*": 3, "b*": -1, "C*": 3}, "sunlight_absorbed_by_an_opaque_piece_percent": 47, "daylight_through_a_10_nm_film_percent": 37, "width_of_hyperbolic_range_eV": 0.0, "absorption_of_a_small_sphere_in_water_um2_per_um3": {"400 to 700 nm": 18, "700 to 1350 nm": 9.1}, "mean_interband_ε2_from_800_to_2500_nm": 22}, "ground_state": {"method": "r²SCAN", "program": "dft", "energy_above_hull_meV_per_atom": 0, "magnetic_order": "none"}, "notes_on_the_results": {"notes": ["The free electrons' plasma energy is 4.38 eV (4.4 along a, 3.8 along b and 4.9 along c). The plasmon is given for light polarised along c, where the crystal conducts best. That polarisation's ε₁ first rises through zero at 1.91 eV, but with an ε₂ of 12 that is too damped to count as a plasmon. The lowest zero that is sharp, or has little loss, is the plasmon at 12.47 eV.", "For light polarised along c, the ε₂ of the transitions between bands is already over 1 at 0.3 eV, the lowest energy that is looked at, so no onset is given. A clear window, in which it stays under 1 just above the plasmon, is looked for only where the plasmon lies under 5 eV.", "The absorption of a small sphere of it in water has no strong, clear peak between 0.5 and 5 eV, but rises to 76 μm² per μm³ by 5 eV. The sphere's plasmon needs ε₁ near −3.5 and a small ε₂.", "From 2.57 eV to 3.33 eV, ε₁ is negative for one polarisation and positive for another, and that is the widest of several such stretches. But to count as hyperbolic it has to be larger in size than ε₂ in both, and no such range is 0.05 eV wide. Within that stretch it comes nearest at 2.84 eV, where ε is 5.0 + 9.0i along a, −1.5 + 11i along b and 1.5 + 15i along c."]}, "run_times": {"this_property": ["r²SCAN single point with independent-particle optics (8 atoms, 320 k-points, 160-point k-mesh for the optics, 133 bands, k·p interpolation between the k-points): 1.7 min on 4 vCPUs (AMD EPYC)."]}}